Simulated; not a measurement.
{"material": "A free film of tetragonal (P4₂/nmc) Hf0.5Zr0.5O2 with (001) faces, 6 layers of cations thick, at its crystal's own lattice, with 2 × (O replaced by NH) on each face of the cell", "series": ["A free film of tetragonal (P4₂/nmc) Hf0.5Zr0.5O2 with (001) faces, 6 layers of cations thick, at its crystal's own lattice, with both faces ended alike. What changes is the ending.", "A free film of a compound in the phase tetragonal (P4₂/nmc) with (001) faces, 6 layers of cations thick, at its crystal's own lattice, with 2 × (O replaced by NH) on each face of the cell. What changes is the compound.", "A free film of Hf0.5Zr0.5O2 with faces that come from the fluorite cube's {100}, 6 layers of cations thick, at its crystal's own lattice, with 2 × (O replaced by NH) on each face of the cell. What changes is the phase and its face.", "A free film of tetragonal (P4₂/nmc) Hf0.5Zr0.5O2 with (001) faces, 6 layers of cations thick, at its crystal's own lattice, with n × (O replaced by NH) on each face of the cell. What changes is the number n."], "method": "Plane-wave PAW DFT in VASP 6.6.1, with static nuclei and a 600 eV cutoff, on a neutral periodic film of Zr6Hf6O20N4H4 with 14 Å of vacuum and a dipole correction. It was cut from the crystal's r²SCAN+rVV10 structure (indexed on a cell of 3.580, 3.580 and 5.181 Å at 90.0°, 90.0° and 90.0°), with a face of 5.063 × 5.063 Å at 90.0°. Hf and Zr fill alternate planes, which cross the film. Energies are on a 2×2 k-mesh that is shifted off Γ. Levels are on a 2×2 one with Γ, which can miss a band's edge, and so are HSE06's energies, as differences from r²SCAN+rVV10's. One-shot HSE06 is HSE06's energy and levels on r²SCAN+rVV10's orbitals, without self-consistency. There is no vibrational energy, substrate or electrode. The learned potential PET-MAD, with an electrostatic term of ours, relaxed 519 arrangements of a face on 1 cut of the crystal, with the inside held, and then 42 whole films. It also relaxed 4 starts made from the forms that like films take at another thickness or strain, in a smaller cell or in a like compound, or from its own with Hf and Zr exchanged. With steps from PET-MAD, r²SCAN+rVV10 relaxed 3 structures, and this is the lowest that keeps the phase. The others ended -0.16 and -0.20 eV from it. No larger cell was searched, and no other phase unless this film or a like one fell into it. Every atom was free, with no symmetry. The other functionals' values are single points on that structure and on its crystal's. By our own marks, a film keeps its phase if at most a twentieth of its middle layers' bonds break, as few are new, and as vectors they lie within 0.3 Å of the crystal's on average, and keep 40% of the differences between their lengths. A bond that moves by over 1.2 Å counts as broken.", "known_errors": ["We have no measured energy for this sort of ending.", "The crystals' ionisation energies in HSE06, one-shot or self-consistent, against 9 from photoemission on oxides and GaN: 7% off on average (our mark is 10%), and 3 are too large in size; the changes between them are 71% off (mark 50%), and 24 of 27 go the right way. This missed our marks.", "A search with twice the effort, from another seed, found a lower form, by over 0.02 J/m², in 3 of 34 films with an ending or moved ions that keep their phase. The largest gain was 0.09 J/m², or 8% of their mean surface energy.", "The records give the forms so found, but a film with no such start may have missed as much.", "With hydrogen on the faces, the levels depend on which of several nearly tied arrangements is lowest. In 33 of our first 94 watered films with several forms, those within 0.1 eV of each other differed by over 0.5 eV in the vacuum's step, and by up to 1.9 eV, or 30% of an ionisation energy.", "In PBEsol, Quantum ESPRESSO's energies for each area differ from VASP's by 1.1% on average, in 82 of our bare films.", "On average over the 306 of our bare Hf0.5Zr0.5O2 films that had both, one-shot HSE06 differs from self-consistent HSE06 by 0.2% in the energy for each area, +0.05 eV (+0.6%) in the ionisation energy and +0.13 eV (+2.4%) in the gap."], "doubts": ["Some of these results are doubtful; see the notes after them."], "thickness_at_the_crystal's_density_nm": 1.55, "r²SCAN+rVV10_phase": "Of the 48 bonds that its middle has as cut, it has broken 0, and it has made 0 new. As vectors they lie 0.03 Å from the crystal's, and have 110% of the differences between their lengths. The coordination there is 6.5. So it keeps its phase. It is only metastable, as another film that was found lies 0.20 eV a cell (17 meV per cation) lower in r²SCAN+rVV10, at the same lattice. Of the 48 bonds that that one's middle has as cut, it has broken 6, and it has made 0 new. As vectors they lie 0.46 Å from the crystal's, and have 143% of the differences between their lengths. The coordination there is 6.5. So it has left its phase, as it was cut. Of the compound's crystals that we calculated, each turned and strained to fit, the nearest to its middle is monoclinic (P2₁/c), with the atoms a root-mean-square 0.27 Å off, and the next is tetragonal (P4₂/nmc), at 0.31 Å. That is no close fit.", "energies": {"about": "The film's energy over that of its crystal and the gases, for the area of its two faces, so it's their mean. The cell takes up 4 NH3 and gives off 4 H2O, as free molecules at 0 K.", "surface_energy_J_per_m2": {"r²SCAN+rVV10": 3.119, "r²SCAN": 2.898, "PBEsol": 2.749, "LDA": 3.011, "one-shot HSE06": 2.677, "HSE06": 2.679, "spread_as_percent_of_the_main_value": 14}, "the_compound's_usual_phase": "monoclinic (P2₁/c)", "the_film's_energy_over_that_phase's_crystal_and_the_gases_meV_per_cation": {"r²SCAN+rVV10": 926.2, "r²SCAN": 886.5, "PBEsol": 839.8, "LDA": 887.3, "one-shot HSE06": 839.4, "HSE06": 838.7}, "its_own_crystal's_part_of_that_meV_per_cation": {"r²SCAN+rVV10": 94.5, "r²SCAN": 113.7, "PBEsol": 106.7, "LDA": 84.5, "one-shot HSE06": 125.5, "HSE06": 124.3}, "coverage": "7.80 × (O replaced by NH) per nm²", "energy_of_the_change_from_the_bare_film_eV": {"for": "each (O replaced by NH)", "r²SCAN+rVV10": 1.133, "r²SCAN": 1.177, "PBEsol": 1.083, "LDA": 1.045, "one-shot HSE06": 1.104, "HSE06": 1.104, "methods_agree_on_the_sign": "yes"}}, "r²SCAN+rVV10_stress": {"about": "The film's stress beyond its crystal's, as the mean of its two faces. It's positive where a face would shrink, and x is along the cell's first axis.", "surface_stress_N_per_m": {"xx": 0.38, "yy": 0.45, "xy": -4.7}}, "levels_eV": {"the_top's_vacuum_over_the_bottom's": {"r²SCAN+rVV10": 0.0, "r²SCAN": 0.0, "PBEsol": 0.0, "LDA": 0.0, "HSE06": 0.0}, "about_the_edges": "Against the vacuum beside each face. The film's own edges are its last filled and first empty levels, wherever in the film they lie. The crystal's edges are those of the bulk, placed by the mean potential at the middle layers' cations, so they leave out surface states and confinement.", "the_film's_own_edges": {"r²SCAN+rVV10": {"top": {"ionisation_energy": 4.52, "electron_affinity": 1.73}, "bottom": {"ionisation_energy": 4.52, "electron_affinity": 1.73}, "gap": 2.79}, "one-shot HSE06": {"top": {"ionisation_energy": 5.05, "electron_affinity": 1.33}, "bottom": {"ionisation_energy": 5.05, "electron_affinity": 1.33}, "gap": 3.72}, "HSE06": {"top": {"ionisation_energy": 5.01, "electron_affinity": 1.36}, "bottom": {"ionisation_energy": 5.01, "electron_affinity": 1.36}, "gap": 3.65}}, "the_crystal's_edges": {"r²SCAN+rVV10": {"top": {"ionisation_energy": 6.4, "electron_affinity": 1.59}, "bottom": {"ionisation_energy": 6.4, "electron_affinity": 1.59}, "gap": 4.81}, "one-shot HSE06": {"top": {"ionisation_energy": 7.11, "electron_affinity": 1.08}, "bottom": {"ionisation_energy": 7.11, "electron_affinity": 1.07}, "gap": 6.03}, "HSE06": {"top": {"ionisation_energy": 7.1, "electron_affinity": 1.16}, "bottom": {"ionisation_energy": 7.1, "electron_affinity": 1.16}, "gap": 5.94}}, "change_in_the_crystal's_ionisation_energy_from_the_bare_film_as_the_faces'_mean": {"r²SCAN+rVV10": -1.82, "one-shot HSE06": -1.82, "HSE06": -1.84, "methods_agree_on_the_sign": "yes"}}, "r²SCAN+rVV10_structure": {"about": "Coordinations are Hoppe's effective ones, with their weighted bond lengths. An anion's charge is Bader's, with its hydrogens'. A face's anions are those down to 1.2 Å under its outer layer of cations.", "space_group_within_0.05_A": "P2/c", "its_cut_leaves_two_like_faces": true, "the_crystal": {"coordination": 6.7, "bond_A": 2.15, "bader_charge_e": 2.68, "anions": ["8 O on 4 cations at 2.22 Å, -1.34 e"]}, "layers_of_cations_from_the_top": {"coordination": [5.0, 6.3, 6.5, 6.5, 6.3, 5.0], "bond_A": [2.1, 2.131, 2.14, 2.14, 2.131, 2.1], "bader_charge_e": [2.52, 2.67, 2.67, 2.67, 2.67, 2.52]}, "spacings_between_them_A": [2.576, 2.603, 2.599, 2.602, 2.576], "their_changes_from_the_crystal's_percent": [-0.5, 0.5, 0.3, 0.5, -0.5], "each_face's_anions_and_any_foreign_ones_inside": {"top": ["2 NH on 2 cations at 2.10 Å, -1.19 e", "2 O on 4 cations at 2.22 Å, -1.34 e"], "bottom": ["2 NH on 2 cations at 2.10 Å, -1.19 e", "2 O on 4 cations at 2.22 Å, -1.34 e"]}, "cell_A": [[5.063, 0.0, 0.0], [0.0, 5.063, 0.0], [0.0, 0.0, 31.2]], "fractional_positions": {"H": "0.7561 0.2416 0.7758; 0.2451 0.7618 0.7758; 0.2456 0.2624 0.2242; 0.7567 0.7423 0.2242", "N": "0.2457 0.7568 0.7431; 0.7543 0.2454 0.7431; 0.2459 0.2570 0.2569; 0.7544 0.7457 0.2569", "Zr": "0.4998 0.5009 0.7092; 0.4999 0.0008 0.6251; 0.5000 0.5010 0.5416; 0.4998 0.0010 0.4584; 0.4999 0.5009 0.3749; 0.4999 0.0011 0.2908", "Hf": "0.9998 0.0009 0.7060; 0.9999 0.5008 0.6250; 0.0000 0.0011 0.5417; 0.9998 0.5010 0.4583; 0.9999 0.0009 0.3750; 0.9999 0.5011 0.2940", "O": "0.7468 0.7465 0.6770; 0.2527 0.2553 0.6770; 0.2421 0.7562 0.6571; 0.7573 0.2454 0.6570; 0.7498 0.7482 0.5926; 0.2477 0.2510 0.5926; 0.2474 0.7506 0.5743; 0.7502 0.2486 0.5743; 0.2498 0.2479 0.5089; 0.7523 0.7516 0.5089; 0.7524 0.2516 0.4911; 0.2498 0.7479 0.4911; 0.2487 0.2519 0.4257; 0.7515 0.7502 0.4257; 0.7512 0.2499 0.4075; 0.2489 0.7523 0.4075; 0.2423 0.2564 0.3430; 0.7574 0.7456 0.3429; 0.2528 0.7555 0.3230; 0.7469 0.2467 0.3230"}}, "notes_on_the_results": {"doubts": ["The bare film that its change counts from is only metastable, 0.13 J/m² over one that has left the phase, in r²SCAN+rVV10.", "No barrier towards the lower film was calculated, so this one may only rest on a shoulder on the way there."]}, "run_times": ["a crystal's r²SCAN+rVV10 relaxation in VASP, with steps from PET-MAD, 6 runs (12 to 24 atoms): 246 to 776 s each on 16 vCPUs (AMD EPYC, Intel Xeon).", "a search of the faces with the learned potential PET-MAD, 5 runs (36 to 40 atoms): 173 to 476 s each on 16 vCPUs (AMD EPYC, Intel Xeon).", "a film's r²SCAN+rVV10 relaxation in VASP, with steps from PET-MAD, 5 runs (36 to 40 atoms): 486 to 1,274 s each on 16 vCPUs (AMD EPYC).", "relaxations with the learned potential PET-MAD, 4 runs (36 to 40 atoms): 35 to 60 s each on 8 vCPUs (AMD EPYC, Intel Xeon).", "a film's single points in VASP, in r²SCAN+rVV10, r²SCAN, PBEsol and the LDA, with Bader's charges by critic2, 2 runs (36 to 40 atoms): 443 to 766 s each on 16 vCPUs (AMD EPYC, Intel Xeon).", "a film's one-shot HSE06 single point in VASP, after one in r²SCAN+rVV10, 2 runs (36 to 40 atoms): 294 to 382 s each on 16 vCPUs (AMD EPYC, Intel Xeon).", "a film's HSE06 single point in VASP, after one in r²SCAN+rVV10, 2 runs (36 to 40 atoms): 1,664 to 2,778 s each on 32 vCPUs (AMD EPYC).", "a crystal's single points in VASP, in r²SCAN+rVV10, r²SCAN, PBEsol and the LDA, with Bader's charges by critic2 (12 atoms): 248 s on 8 vCPUs (AMD EPYC).", "a crystal's one-shot HSE06 single point in VASP, after one in r²SCAN+rVV10, 3 runs (12 atoms): 81 to 210 s each on 8 vCPUs (AMD EPYC, Intel Xeon).", "a crystal's HSE06 single point in VASP, after one in r²SCAN+rVV10 (12 atoms): 675 s on 16 vCPUs (Intel Xeon).", "a crystal's single points in VASP, in r²SCAN+rVV10, r²SCAN, PBEsol and the LDA, with Bader's charges by critic2, 2 runs (12 atoms): 173 to 322 s each on 16 vCPUs (AMD EPYC).", "a crystal's HSE06 single point in VASP, after one in r²SCAN+rVV10, 2 runs (12 atoms): 929 to 1,225 s each on 32 vCPUs (AMD EPYC).", "a molecule's r²SCAN+rVV10 relaxation in VASP, and its single points in the other functionals, 2 runs (3 to 4 atoms): 344 to 457 s each on 16 vCPUs (AMD EPYC, Intel Xeon)."]}